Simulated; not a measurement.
{"formula": "Ag3SeF", "space_group": "P2_1/c", "property": "orbital make-up of the electronic states", "method": {"name": "r²SCAN, with Löwdin's projections of the states", "program": "our DFT code", "known_error": "In our tests on 61 crystals, our DFT code and VASP agreed within 0.05 eV on a centre and 1 point on a share nine times in ten, but another choice of orbitals often changes a share by 10 to 60% of itself, and typically moves a centre by 0.1 eV, or by 0.3 for an early metal's d and 0.7 for a metal's p."}, "notes": ["Our DFT code projects the states on free atoms' orbitals, made orthogonal by Löwdin's method, and our own script averages over energy, so counts and shares are approximate.", "A shell's centre is the mean energy of the middle 80% of its filled states, over all its element's atoms, and its marks are the means around their 10% and 90% points. Its count includes its share of the bonds, so a formally empty shell has one too.", "What a shell has below the lowest energy that is counted, as in the 2s bands of N, O and F, is left out, so its count can be short.", "Energies are from the valence-band top, and states are counted down to −12 eV. A shell may have gaps between its marks, so its centre is a mean and needn't be a level. Weight in a distant band can pull a mark far out, and the centre too.", "The shares of the highest filled and the lowest empty state are means over any states that are degenerate with them. Those within 0.3 eV can differ, since a flatter band nearby can outweigh that state.", "These states are calculated without spin–orbit coupling, which would split Se 4p.", "The remaining notes are on the crystal's structure and ground state.", "r²SCAN puts Cu's and Ag's filled d levels too high, so such a compound's gap is typically 0.6 to 1.1 eV too narrow, and can close."], "caution": "Some of these results are doubtful; see the notes after them.", "structure": {"cell": {"a": 7.549, "b": 5.416, "c": 9.714, "beta": 115.87}, "sites": [["Ag", "4e", 0.0139, 0.0583, 0.3115], ["Ag", "4e", 0.2042, 0.6303, 0.5174], ["Ag", "4e", 0.3802, 0.1856, 0.8539], ["Se", "4e", 0.3272, 0.6864, 0.82], ["F", "4e", 0.1498, 0.2183, 0.5672]], "relaxed_in": "r²SCAN", "starting_structure": "a calculated one from the Alexandria database"}, "values": {"filled_shells": {"Ag 4d": {"electrons_per_atom": 9.8, "centre_eV": -3.38, "lower_mark_eV": -4.9, "upper_mark_eV": -2.0}, "Se 4p": {"electrons_per_atom": 4.8, "centre_eV": -2.89, "lower_mark_eV": -5.4, "upper_mark_eV": -0.5}, "F 2p": {"electrons_per_atom": 5.7, "centre_eV": -3.97, "lower_mark_eV": -5.4, "upper_mark_eV": -1.7}}, "shares_within_0.3_eV_of_the_valence_band_top_percent": {"Se 4p": 51, "Ag 4d": 34, "F 2p": 7, "the rest": 7}, "shares_within_0.3_eV_of_the_conduction_band_bottom_percent": {"Se 4p": 23, "Ag 4d": 17, "F 2p": 2, "the rest": 57}, "shares_of_the_highest_filled_state_percent": {"Se 4p": 54, "Ag 4d": 34, "F 2p": 6, "the rest": 6}, "shares_of_the_lowest_empty_state_percent": {"Ag 4d": 19, "Se 4p": 17, "F 2p": 2, "the rest": 62}}, "ground_state": {"method": "r²SCAN", "program": "our DFT code", "energy_above_hull_meV_per_atom": 0, "magnetic_order": "none"}, "notes_on_the_results": {"notes": ["The rest of the states lies in shells that aren't named, such as most elements' outer s, or in no orbital, as between the atoms. At the conduction-band bottom it is so large that the named shells are a poor description. Most metals' empty p shells aren't projected on, so their neighbours' counts and shares take in part of that weight."]}, "run_times": {"this_property": ["Our DFT code, r²SCAN single point with density of states (20 atoms, 96 k-points, 560-point k-mesh for the density of states): 92 s on 16 vCPUs (AMD EPYC)."]}}